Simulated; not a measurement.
{"formula": "Ca2Mg2Ni15", "space_group": "R-3m", "property": "magnetic ground state among collinear orders", "method": {"name": "r²SCAN", "program": "dft", "known_error": "On metals of V to Ni other than oxides and halides in our tests, it told rightly whether a magnet has a net moment or is an antiferromagnet in 82 of 96, made strong magnets' net moments 14% too large on average, and gave moments to 13 of 22 that have no magnetic order. Its competing phases and elements may have used any of our builds. Put on one zero, their energies agreed within 0.13 meV per atom in nine of ten, but about one magnetic run in fifty ended in another state."}, "notes": ["The moments are spins alone, and a site's is that within a sphere whose radius is about 0.4 of its atom's shortest bond.", "A label such as Ni1 counts that element's sites, in the structure's order.", "Moments that are too large can reverse the polarisation's sign, as they do in iron.", "In our tests r²SCAN made most magnetic metals' net moments too large, a few by over half. A weak moment can be several times too large, and even a large one may not be real."], "caution": "Some of these results are doubtful; see the notes after them.", "structure": {"cell": {"a": 8.365, "c": 12.104}, "sites": [["Ca", "6c", 0, 0, 0.3524], ["Mg", "6c", 0, 0, 0.1056], ["Ni", "9d", 0.5, 0, 0.5], ["Ni", "18f", 0.2978, 0, 0], ["Ni", "18h", 0.1665, 0.8335, 0.489]], "relaxed_in": "r²SCAN", "starting_structure": "a calculated one from the Alexandria database"}, "values": {"magnetic_order": "ferromagnetic", "kind_of_order_is_decided_in_this_method": true, "net_moment_μB_per_formula_unit": 6.88, "magnetisation_T": 0.33, "site_moments_μB": {"Ca": -0.05, "Ni1": 0.5, "Ni2": 0.58, "Ni3": 0.53}, "spin_polarisation_at_fermi_level_percent": -65, "list_of_orders": [{"order": "parallel spins", "energy_meV_per_magnetic_atom": 0}, {"order": "spins opposed in none of the Ni1–Ni2 pairs at 2.38 Å, 1/3 of the Ni2–Ni3 pairs at 2.50 Å and 2/3 of the Ni3–Ni3 pairs at 3.77 Å (0.4 μB on only 87% of the Ni)", "energy_meV_per_magnetic_atom": 25}, {"order": "spins opposed in half of the Ni1–Ni2 pairs at 2.38 Å, half of the Ni2–Ni3 pairs at 2.50 Å and all of the Ni3–Ni3 pairs at 3.77 Å (0.2 to 0.5 μB on Ni)", "energy_meV_per_magnetic_atom": 30}]}, "ground_state": {"method": "r²SCAN", "program": "dft", "energy_above_hull_meV_per_atom": 33}, "notes_on_the_results": {"notes": ["By their coarse meshes of k-points, the list's energies can be several meV off.", "The polarisation is averaged over about 0.1 eV, and is negative since it favours the minority spin.", "This is the lowest state found from 14 collinear starts. The list's distances and energies, per Ni, are from rougher runs with fewer k-points, on the structure relaxed from parallel spins. With the two compared states relaxed and with the full k-points, the best other state lies 25 meV per Ni higher. The list leaves out further states, from +30 up."]}}